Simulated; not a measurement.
{"formula": "ZrFe4Ag", "space_group": "F-43m", "property": "magnetocrystalline anisotropy and orbital moments", "method": {"name": "r²SCAN with spin–orbit coupling, by second variation with a local stand-in for r²SCAN's exchange–correlation kernel in the spins' response", "program": "dft", "known_error": "We haven't tested its orbital moments against measurements."}, "notes": ["Orbital moments are means over a site's atoms, within atomic spheres, in second variation, and positive where parallel to the atom's spin.", "The finest k-mesh has 432 points, with 59 empty bands and a smearing of 0.1 eV.", "The remaining notes are on the crystal's structure and ground state.", "r²SCAN puts the magnetic metals Cr, Fe and Co too low in energy beside many of their compounds, so one that has been made can seem unstable, most of all where that element is among its competing phases.", "r²SCAN can give a metal moments that are too large, or that the real one lacks, and can choose the wrong order."], "values": {"anisotropy_constant_MJ_per_m3": null, "spin_magnetisation_T": 1.22, "orbital_moments_μB": {"spins along a": {"Zr": -0.019, "Fe": 0.037, "Ag": -0.012}}}, "structure": {"cell": {"a": 7.001}, "sites": [["Zr", "4a", 0, 0, 0], ["Fe", "16e", 0.6262, 0.6262, 0.6262], ["Ag", "4c", 0.25, 0.25, 0.25]], "relaxed_in": "r²SCAN", "starting_structure": "a calculated one from the Alexandria database"}, "ground_state": {"method": "r²SCAN", "program": "dft", "energy_above_hull_meV_per_atom": 108, "magnetic_order": "ferrimagnetic"}, "notes_on_the_results": {"notes": ["Spin–orbit coupling is added to the collinear state by second variation. In r²SCAN the spin moments within atomic spheres are Zr −0.66, Fe 2.65 μB.", "The crystal and its order are cubic, so to second order in the coupling no direction is favoured. The fourth-order constant that is left isn't calculated. In a metal it is usually some hundredths of a MJ/m³, but can be much more where an atom has a large orbital moment."]}, "run_times": {"this_property": ["r²SCAN single point with force-theorem magnetic anisotropy (6 atoms, 432 k-points, spin-polarised): 1.7 min on 4 vCPUs (Intel Xeon)."]}}